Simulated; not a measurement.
{"formula": "Ag2HgGeO4", "space_group": "Fmm2", "property": "vacancy", "of": {"defect": "Ag vacancy", "charge": 0}, "method": {"name": "r²SCAN supercell, relaxed in a fixed cell", "program": "dft", "known_error": "In 25 pure metals the vacancy's energy was 0.3 eV from the measured one on average and up to 1.1 eV off; no alloy or metallic compound was checked, and of magnetic compounds only two oxides, whose O vacancies were 0.3 and 0.9 eV too high."}, "notes": ["The values leave out spin–orbit coupling.", "The remaining notes are on the crystal's structure and ground state.", "r²SCAN puts Cu's and Ag's filled d levels too high, so such a compound's gap is typically 0.8 to 1.5 eV too narrow, and can close."], "structure": {"cell": {"a": 6.661, "b": 6.844, "c": 10.677}, "sites": [["Ag", "8b", 0.25, 0.25, 0], ["Hg", "4a", 0, 0, 0.2181], ["Ge", "4a", 0, 0, 0.7631], ["O", "8c", 0, 0.201, 0.658], ["O", "8d", 0.2179, 0, 0.8548]], "relaxed_in": "r²SCAN", "starting_structure": "a calculated one from the Alexandria database"}, "values": {"formation_energy_with_its_atom_put_in_its_element_eV": null, "element_as": null, "change_of_net_moment_muB": null}, "ground_state": {"method": "r²SCAN", "program": "dft", "energy_above_hull_meV_per_atom": 72, "magnetic_order": "none"}, "notes_on_the_results": {"notes": ["Its energy isn't settled. The crystal itself has a lower form, into which the defect lets it relax. With the atom put back, the supercell of 48 atoms relaxes to 11 meV per atom under the crystal, or 0.52 eV in all. There Hg has moved furthest, by 1.07 Å, and to within 0.1 Å the space group is C2. In a supercell of 48 atoms that repeats every 9.3 Å, the calculation gave 0.89 eV for the vacancy, against fcc Ag (space group Fm-3m). The vacancy is set against the supercell relaxed without it, which lies 0.52 eV under the undistorted crystal. The cell's net moment changed by 0.75 μB. A lone vacancy's energy in this crystal may be very different, so nothing here counts as a value. A learned potential (PET-OMat) finds the crystal itself ready to distort, as DFT does, so DFT started from the undistorted crystal. Other minima weren't looked for, and one may be lower."]}, "run_times": {"this_property": ["The learned potential PET-OMat, relaxations of a supercell with a vacancy (47 atoms, 1 defect position): 80 s on 16 vCPUs (AMD EPYC).", "r²SCAN relaxation in a fixed cell, 3 runs (24 k-points): from 37 s (48 atoms, 8 steps) to 1.7 min (47 atoms, 13 steps) on 16 vCPUs (AMD EPYC), summing to 3.0 min.", "r²SCAN single point, 4 runs: from 20 s (8 atoms, 144 k-points) to 6.2 min (47 atoms, 24 k-points, spin-polarised) on 4 vCPUs (Intel Xeon), summing to 9.8 min.", "r²SCAN single point (47 atoms, 192 k-points, spin-polarised): 10 s on one H100 GPU.", "r²SCAN single point (48 atoms, 192 k-points): 1.7 min on 16 vCPUs (AMD EPYC).", "Together these used 2.2 vCPU-hours and 10 s of an H100.", "Its runs, timed or not, include those on the perfect crystal, but not any shared ones behind its element's energy."]}}